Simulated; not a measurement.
{"formula": "MnNi2Ir", "space_group": "I-4m2", "property": "magnetocrystalline anisotropy and orbital moments", "method": {"name": "r²SCAN with spin–orbit coupling, in the projected form, by second variation, summed by tetrahedra", "program": "dft", "known_error": "On 20 ferromagnetic metals in our tests, given their measured structures and orders, it had the measured easy direction for 16 and the anisotropy constant within a factor of two for 10, but another order can reverse its sign. r²SCAN has no unique form for spins that can tilt. On 60 random magnets with small cells, in the DFT code but with smearing, older PAW data and coarser k-meshes, the spin–orbit part in its multicollinear form, which we trust less, differed from the projected form's by a median of 21%, and had the other sign for 6. In the projected form, second variation came within 10% of self-consistent runs for 56 of the 58 of those that had both."}, "notes": ["With so heavy an element, second variation can be a third off a self-consistent result.", "The anisotropy is for 0 K, and includes the dipolar energy. We haven't tested the orbital moments against measurements.", "The remaining notes are on the crystal's structure and ground state.", "r²SCAN can give a metal moments that are too large, or that the real one lacks, and can choose the wrong order."], "values": {"anisotropy_constant_MJ_per_m3": -10.9, "anisotropy_energy_meV_per_magnetic_atom": -1.6, "easy_plane_at_right_angles_to": "c", "direction_is_clear_of_the_k_point_error": true, "orbital_moments_μB": {"spins along c": {"Mn": 0.034, "Ni1": 0.015}, "spins along a": {"Mn": 0.055, "Ni1": -0.003}}}, "structure": {"cell": {"a": 3.642, "c": 7.291}, "sites": [["Mn", "2a", 0, 0, 0], ["Ni", "2b", 0, 0, 0.5], ["Ni", "2c", 0, 0.5, 0.25], ["Ir", "2d", 0, 0.5, 0.75]], "relaxed_in": "r²SCAN", "starting_structure": "a calculated one from the Alexandria database"}, "ground_state": {"method": "r²SCAN", "program": "dft", "energy_above_hull_meV_per_atom": 50, "magnetic_order": "antiferromagnetic"}, "notes_on_the_results": {"notes": ["In the calculated order, spins are parallel out to 2.57 Å, and opposed in all of the Mn–Ni1 pairs at 3.65 Å and in all of the Mn–Mn pairs at 4.46 Å. An element's sites are numbered as they come in the structure. The real crystal's pattern can be another.", "Spin–orbit coupling is added to the collinear state by second variation. In r²SCAN the spin moments within atomic spheres are Mn ±3.40, Ni1 ±0.69 μB. The magnetic atoms are taken to be those of Mn and Ni1.", "The spins lie in the plane at right angles to c. Along c they cost 1.64 meV per magnetic atom more, so K = −10.87 MJ/m³, to within about 0.29 from the k-points and how they are summed.", "In meV per magnetic atom, the energy along a less that along c is made of −1.62 from spin–orbit coupling in second variation with smearing, +0.06 from removing the smearing and −0.07 from the dipolar fields between the atoms (without a sample's shape). Half the change in each element's spin–orbit energy is Mn +0.03, Ni +0.12, Ir −1.72. That splits what two elements cause together equally between them, and would add up to the first part if second order were exact.", "Orbital moments are means over a site's atoms, projected on orthogonalised (Löwdin) atomic orbitals, in second variation, and positive where parallel to the atom's spin.", "The dipolar part is summed over the spin density of the run without spin–orbit coupling. It leaves out each atom's field on itself, taking an atom to be all the points that lie nearest to it.", "In its projected form, r²SCAN sees the spin density only along the direction that is being tested, so a tilt of the spins away from that direction has no exchange field.", "The finest k-mesh has 3,456 points. The directions' energies are summed on it by tetrahedra, which have no smearing but converge more slowly with the k-mesh. The density, the spin and orbital moments and the elements' shares have a Gaussian smearing of 0.1 eV. The PAW data and the cutoff, of 627 eV, are the defaults of the DFT code."]}, "run_times": {"this_property": ["r²SCAN single point (8 atoms, 432 k-points, spin-polarised): 1.7 min on 4 vCPUs (Intel Xeon).", "NumPy and SciPy, dipolar sum over the spin density: 12 s on 4 vCPUs (Intel Xeon).", "r²SCAN single point with force-theorem magnetic anisotropy, continued from the converged state (8 atoms, 432 k-points, 3,456-point k-mesh for the non-self-consistent bands, spin-polarised): 15 min on 4 vCPUs (Intel Xeon).", "Together these used 69 vCPU-minutes."]}}